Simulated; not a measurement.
{"formula": "Ca2Si5N8", "space_group": "Cc", "property": "refractive index and optical absorption", "method": {"name": "r²SCAN by independent particles, moved to HSE06's gap, without excitons, local fields, phonons or spin–orbit coupling", "program": "dft", "known_error": "In our tests on 54 crystals with direct gaps over 1.2 eV, it missed the refractive index measured below the gap by 3% on average, while Abbe numbers were about a quarter too high, and absorption near the edge was often only half the measured."}, "notes": ["The remaining notes are on the crystal's structure and ground state.", "The gap in r²SCAN is typically 20 to 30% too narrow, by our tests."], "values": {"refractive_index_at_long_wavelengths": 1.97, "electronic_permittivity": 3.87, "refractive_index_at_589_nm": 2.0, "birefringence_at_long_wavelengths": 0.007, "birefringence_at_589_nm": 0.007, "abbe_number": 41, "onset_of_direct_absorption_at_1_per_μm_eV": 5.4, "onset_above_band_gap_eV": 0.74, "onset_of_direct_absorption_at_10_per_μm_eV": 5.96, "direct_absorption_at_589_nm_per_μm": 0, "efficiency_of_an_ideal_solar_cell_0.5_μm_thick_by_direct_absorption_percent": 0.0}, "structure": {"cell": {"a": 14.339, "b": 5.6, "c": 9.678, "beta": 112}, "sites": [["Ca", "4a", 0, 0.2361, 0], ["Ca", "4a", 0.1093, 0.2465, 0.6957], ["Si", "4a", 0.0571, 0.1942, 0.3511], ["Si", "4a", 0.2538, 0.0034, 0.0609], ["Si", "4a", 0.2551, 0.2904, 0.3158], ["Si", "4a", 0.3549, 0.4976, 0.124], ["Si", "4a", 0.3618, 0.208, 0.866], ["N", "4a", 0.1283, 0.01, 0.4946], ["N", "4a", 0.1306, 0.3437, 0.271], ["N", "4a", 0.2948, 0.2581, 0.1675], ["N", "4a", 0.2949, 0.0169, 0.4137], ["N", "4a", 0.3028, 0.2475, 0.6736], ["N", "4a", 0.3331, 0.486, 0.9328], ["N", "4a", 0.4803, 0.4969, 0.7156], ["N", "4a", 0.4861, 0.1395, 0.9276]], "relaxed_in": "r²SCAN", "starting_structure": "a calculated one from the Materials Project"}, "measured": ["The measured optical gap is about 4.96 eV, at an unstated temperature, by diffuse reflection, on a powder, taken here to be of the form with space group Cc (Van den Eeckhout et al., Materials, 2011).", "A measured optical gap includes the effect of vibrations, which usually narrow it, by as much as 1 eV in the widest gaps. The exciton's binding lowers it too, and only some calculations include that. It can lie above a calculated one where the gap is indirect or forbidden, or where it is read from a Tauc plot, which depends on the kind of transition that is assumed."], "ground_state": {"method": "r²SCAN", "program": "dft", "energy_above_hull_meV_per_atom": 0, "magnetic_order": "none"}, "notes_on_the_results": {"notes": ["Every transition is moved up by 0.88 eV, which makes the least direct gap 4.88 eV, as in HSE06. The band gap in HSE06 is 4.67 eV, and without phonons nothing is absorbed between the two.", "The transition across r²SCAN's least direct gap, at Γ, is weak: its Kane energy 2|p|²/m is 0.12 eV, as a mean over polarisations. That is summed over the 2 transitions within about 0.03 eV of the lowest. The first transition at that point whose mean Kane energy is 1 eV or more lies 1.62 eV higher.", "Direct absorption that is under 1 per μm, but can still matter in a thick piece, begins at the least direct gap of 4.88 eV.", "Some polarisation reaches 1 per μm at 5.37 eV, and at 5.46 eV all of them do, a spread of 0.09 eV.", "The onsets share the error of HSE06's gap. In our tests on crystals other than halides to which it gave 4 to 6 eV, HSE06 missed 14 measured band gaps by 0.4 eV on average, nearly always too narrow, and 28 edges of absorption by as much, either way."]}, "run_times": {"this_property": ["HSE06 single point with band energies (30 atoms, 20 k-points, bands at 3 k-points): 2.0 min on 16 vCPUs (AMD EPYC).", "r²SCAN single point with independent-particle optics, 2 runs (30 atoms, 50 k-points): 13 s (1 k-point for the optics, 69 empty bands) and 4.8 min (102 empty bands) on 16 vCPUs (AMD EPYC).", "Together these used 1.9 vCPU-hours."]}}